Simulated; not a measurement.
{"material": "amorphous Zr₅₁Al₃₀Y₁₉ oxide", "nominal_atomic_percent": {"Al": 10.89, "O": 63.7, "Y": 6.9, "Zr": 18.51}, "how_its_cells_were_made": "The learned potential PET-MAD-S 1.6 cooled 6 melts of about 101 atoms (starting temperature 3700 to 4200 K) at 80 to 92 K/ps, with its pressure corrected to DFT's, to 45% of their starting temperature, and then to 300 K in a few ps. VASP, in r²SCAN+rVV10 without spin, then relaxed each glass's atoms and volume at 0 K. Springs kept the hot anions from pairing. So fast a quench leaves more disorder than a real glass has, and the composition may really crystallise or unmix.", "cell": "Number 3 of 6. One cell's values scatter about the glass's.", "atoms_in_the_cell": {"Al": 11, "O": 65, "Y": 7, "Zr": 19}, "structure": {"method": "A learned potential's quench, last relaxed in r²SCAN+rVV10 by our DFT code.", "cubic_cell_side_angstrom": 10.767, "positions_angstrom": {"Al": [[4.79, 8.62, 2.6], [4.2, 1.58, 2.97], [1.6, 3.33, 8.88], [9.9, 9.81, 8.12], [1.8, 9.82, 2.0], [5.63, 0.32, 0.33], [2.61, 1.46, 0.49], [9.63, 9.09, 1.73], [3.03, 8.75, 7.27], [1.73, 3.92, 2.11], [9.09, 0.71, 5.7]], "O": [[4.84, 4.56, 0.85], [3.79, 0.24, 0.09], [9.47, 4.14, 5.58], [5.67, 1.37, 1.91], [0.53, 8.68, 1.38], [8.83, 1.76, 6.99], [6.31, 9.21, 3.54], [9.61, 7.09, 5.58], [6.16, 3.96, 6.11], [5.45, 9.37, 1.07], [7.54, 4.88, 0.25], [1.45, 5.38, 5.74], [10.14, 10.17, 6.36], [5.44, 6.96, 2.33], [5.1, 7.35, 10.15], [4.17, 2.97, 4.14], [4.01, 10.04, 6.57], [8.22, 8.23, 1.08], [2.94, 5.96, 3.03], [9.29, 8.68, 3.42], [1.03, 3.1, 7.19], [5.77, 1.88, 10.05], [1.03, 10.07, 3.66], [6.5, 7.96, 6.41], [1.24, 0.52, 1.12], [4.0, 5.25, 5.22], [4.85, 0.53, 4.5], [6.47, 3.98, 2.79], [2.41, 4.89, 8.81], [1.31, 3.47, 3.89], [3.05, 8.54, 1.69], [10.43, 8.14, 8.15], [7.2, 2.22, 4.49], [3.76, 2.44, 6.88], [0.94, 7.29, 3.91], [0.29, 2.85, 1.68], [1.82, 8.74, 5.94], [9.75, 1.35, 4.21], [9.54, 0.06, 1.88], [7.73, 7.09, 9.25], [8.32, 2.51, 1.29], [9.54, 5.46, 8.21], [9.92, 0.41, 9.15], [5.46, 9.93, 9.37], [2.96, 2.51, 1.88], [3.18, 0.09, 2.79], [8.07, 3.19, 8.9], [2.75, 9.5, 8.79], [1.94, 1.37, 5.02], [10.74, 3.38, 9.58], [0.48, 5.27, 2.5], [7.77, 10.49, 5.14], [7.46, 5.72, 7.0], [2.51, 2.08, 9.63], [7.43, 10.72, 0.04], [6.37, 5.93, 4.5], [3.91, 8.52, 4.23], [5.35, 5.18, 8.56], [3.72, 7.19, 6.91], [2.28, 4.93, 0.74], [8.12, 9.43, 8.24], [10.64, 6.3, 0.26], [2.47, 7.16, 10.31], [6.03, 0.75, 7.07], [8.8, 5.38, 3.26]], "Y": [[9.56, 4.6, 1.17], [7.51, 0.95, 8.72], [7.68, 0.63, 2.94], [4.08, 0.77, 8.49], [7.52, 7.33, 3.1], [10.01, 1.41, 0.24], [0.61, 6.37, 9.08]], "Zr": [[5.46, 2.17, 5.72], [2.45, 3.44, 5.63], [10.61, 5.45, 4.45], [3.87, 5.55, 10.13], [4.87, 5.2, 3.11], [1.52, 6.78, 1.5], [6.45, 3.22, 0.86], [0.67, 1.48, 3.29], [3.8, 8.84, 10.43], [5.99, 9.71, 5.55], [2.89, 10.37, 4.81], [7.37, 5.08, 9.02], [7.6, 4.18, 4.62], [9.75, 3.45, 7.64], [10.62, 8.74, 4.9], [8.49, 7.43, 7.38], [2.71, 6.87, 4.95], [6.96, 8.69, 10.26], [5.48, 5.99, 6.54]]}}, "density": {"method": "The volume that VASP's r²SCAN+rVV10 gave after the learned potential's quench.", "known_error": "It was 4% from the measured density (root mean square) in 45 oxide glasses and dense films.", "g_per_cm3": 4.91}, "thermal_conductivity": {"method": "Calculated by the harmonic theory of Allen and Feldman, in r²SCAN+rVV10 without spin, by our plane-wave PAW DFT code. That relaxed the cell's atoms again at its volume, to 0.003 eV/Å, and found its force constants by perturbation theory, at 500 eV and Γ. They were interpolated to 4×4×4 wavevectors, with the long-ranged forces of the Born charges. A mode's diffusivity sums its couplings to the others by the heat flux, and we gave that sum's delta function a Gaussian's standard deviation of 1.2 meV, which is four spacings of the lower half of the modes. The modes have Bose–Einstein statistics, and the structure is frozen at every temperature. Anharmonicity, the long free paths of sound waves, any electrons' heat and a film's interfaces are left out.", "known_error": "It usually reads low, and it failed its check on films. For about 55 bulk oxide glasses at room temperature, it gave a median 0.8 of the measured value, and 0.65 to 1.1 for eight in ten. About a quarter of those were measured as diffusivities, which we multiplied by our own heat capacities. For 19 oxide and nitride films the median was 0.8 too, but that range was 0.5 to 1.6, and it predicted the changes between one laboratory's films no better than assuming none. In–Zn and In–Ga–Zn oxides read 0.45 to 0.75, and no oxide of Hf or Zr could be checked. Other temperatures are nearly unchecked, and the cold values can be much lower still, as Si₃N₄'s was at 100 K.", "at_300_k_w_per_m_k": 0.982, "along_x_y_and_z_at_300_k_w_per_m_k": [0.996, 1.05, 0.898], "by_temperature_w_per_m_k": {"100 K": 0.443, "150 K": 0.648, "200 K": 0.799, "250 K": 0.907, "300 K": 0.982, "400 K": 1.08, "500 K": 1.13, "600 K": 1.16}}, "dielectric_response": {"method": "Perturbation theory in r²SCAN+rVV10 by our DFT code, on a shifted 2×2×2 mesh, with the ions' part from the harmonic modes at Γ. One soft mode can dominate that part in a cell.", "known_error": "These weren't themselves checked against measurements. In 356 oxide cells both constants were a median 2% above those of a method in VASP, whose static constant erred by about 25% against measured oxides. That one was 1.6 to 1.8 times too high for five of nine films with much La or Zr, and only 0.4 to 0.6 of the four highest measured constants, those of Nb₂O₅, SrTa₂O₆, LaLuO₃ and a bismuth borate.", "electronic_dielectric_constant": 4.06, "static_dielectric_constant": 19.3, "mean_born_charges_e": {"Al": 2.89, "O": -2.34, "Y": 3.91, "Zr": 4.91}}, "run_times": ["r²SCAN+rVV10 relaxation, perturbation theory with a field and Allen–Feldman sums in our DFT code (102 atoms): 489 s on 16 vCPUs (AMD EPYC)."]}